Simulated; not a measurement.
{"formula": "SrCa3Se4", "space_group": "P4/mmm", "property": "refractive index and optical absorption", "method": {"name": "r²SCAN+rVV10 by independent particles, moved to HSE06's gap, without excitons, local fields, phonons or spin–orbit coupling", "program": "dft", "known_error": "In our tests on 54 crystals with direct gaps over 1.2 eV, it missed the refractive index measured below the gap by 3% on average, while Abbe numbers were about a quarter too high, and absorption near the edge was often only half the measured."}, "notes": ["The onsets share the error of HSE06's gap. In our tests on 150 semiconductors to which it gave 1 to 4 eV, HSE06 missed the measured gap by 0.3 eV on average, and was up to about 1 eV too narrow in ionic ones.", "The remaining notes are on the crystal's structure and ground state.", "The gap in r²SCAN+rVV10 is typically 20 to 30% too narrow, by our tests."], "caution": "Some of these results are doubtful; see the notes after them.", "structure": {"cell": {"a": 4.247, "c": 11.979}, "sites": [["Sr", "1a", 0, 0, 0], ["Ca", "1b", 0, 0, 0.5], ["Ca", "2h", 0.5, 0.5, 0.2536], ["Se", "1c", 0.5, 0.5, 0], ["Se", "1d", 0.5, 0.5, 0.5], ["Se", "2g", 0, 0, 0.256]], "relaxed_in": "r²SCAN+rVV10", "starting_structure": "a calculated one from the Open Quantum Materials Database"}, "values": {"refractive_index_at_long_wavelengths": 2.23, "electronic_permittivity": 4.97, "refractive_index_at_589_nm": 2.34, "birefringence_at_long_wavelengths": 0.002, "birefringence_at_589_nm": 0.003, "abbe_number": 15, "onset_of_direct_absorption_at_1_per_μm_eV": 3.76, "onset_above_band_gap_eV": 0.79, "onset_of_direct_absorption_at_10_per_μm_eV": 3.93, "direct_absorption_at_589_nm_per_μm": 0, "efficiency_of_an_ideal_solar_cell_0.5_μm_thick_by_direct_absorption_percent": 0.6}, "ground_state": {"method": "r²SCAN+rVV10", "program": "dft", "energy_above_hull_meV_per_atom": 18, "magnetic_order": "none"}, "notes_on_the_results": {"notes": ["Every transition is moved up by 0.50 eV, which makes the least direct gap 2.98 eV, as in HSE06. That is also its band gap.", "The transition across r²SCAN+rVV10's least direct gap, at Γ, is weak: its Kane energy 2|p|²/m is 0.02 eV, as a mean over polarisations (0.03 across c and 0.00 along c). That is summed over the 3 transitions within about 0.03 eV of the lowest. The first transition at that point whose mean Kane energy is 1 eV or more lies 0.89 eV higher.", "Direct absorption that is under 1 per μm, but can still matter in a thick piece, begins at the least direct gap of 2.98 eV.", "The polarisations' onsets lie close together: their spread, from where one reaches 1 per μm to where all do, is 0.02 eV.", "Up to 10 eV, the mean ε₂, smoothed by 0.1 eV, has peaks of 7.7 at 6.6 eV and 7.4 at 7.5 eV.", "Sunlight (AM1.5G) offers 2.0 mA/cm² above the band gap of 2.98 eV, of which a film 500 nm thick on a mirror, with no reflection at its front, absorbs 0.2. With only the radiative loss of a perfect absorber with that gap, a film's efficiency would be 0.6%.", "Spin–orbit coupling, which is left out, narrows the least direct gap by 0.15 eV, and may move the onsets by as much.", "The remaining notes are on the crystal's structure and ground state.", "Another structure of this formula, one from Alexandria in space group Cmmm, lies 6 meV per atom below the crystal."]}, "run_times": {"this_property": ["HSE06 single point with band energies (8 atoms, 50 k-points, bands at 2 k-points): 14 s on 16 vCPUs (AMD EPYC).", "r²SCAN+rVV10 single point with independent-particle optics (8 atoms, 100 k-points, 50-point k-mesh for the optics, 112 bands, k·p interpolation between the k-points): 47 s on 4 vCPUs (AMD EPYC).", "r²SCAN+rVV10 single point with independent-particle optics (8 atoms, 100 k-points, 1 k-point for the optics, 35 empty bands): 16 s on 4 vCPUs (AMD EPYC).", "Together these used 7.9 vCPU-minutes."]}}